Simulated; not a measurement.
{"formula": "CaAuGa2Al", "space_group": "Imm2", "property": "plasma frequency and Fermi velocity", "method": {"name": "r²SCAN", "program": "The DFT code and BoltzTraP2 26.3.1", "known_error": "In our tests on 28 metals, its plasma frequencies missed the measured ones by 13% in the median and were mostly too high, most of all in the magnets Fe and FeSn, at 1.7 and 2.6 times the measured."}, "notes": ["BoltzTraP2 interpolated the bands from 331 irreducible k-points. The sums over the Fermi surface are at 300 K, without spin–orbit coupling. The plasma frequency is Drude's, unscreened. All electrons are taken to have one mean free path λ, which isn't calculated. Correlations that make electrons heavier are left out."], "structure": {"cell": {"a": 4.098, "b": 4.15, "c": 11.541}, "sites": [["Ca", "2a", 0, 0, 0], ["Au", "2a", 0, 0, 0.3881], ["Ga", "2a", 0, 0, 0.6091], ["Ga", "2b", 0, 0.5, 0.2464], ["Al", "2b", 0, 0.5, 0.7503]], "relaxed_in": "r²SCAN", "starting_structure": "a calculated one from the Alexandria database"}, "values": {"plasma_frequency_eV": 5.44, "rms_fermi_velocity_1e5_m_per_s": 8.29, "resistivity_times_mean_free_path_1e-16_ohm_m2": 14.6, "lowest_plasma_frequency_eV": 5.11, "highest_plasma_frequency_eV": 5.69, "resistivity_times_mean_free_path_along_best_axis_1e-16_ohm_m2": 13.9, "resistivity_times_mean_free_path_along_worst_axis_1e-16_ohm_m2": 15.3}, "ground_state": {"method": "r²SCAN", "program": "dft", "energy_above_hull_meV_per_atom": 0, "magnetic_order": "none"}, "notes_on_the_results": {"notes": ["The plasma frequency is 5.69 eV along a, 5.50 along b and 5.11 along c, with a root mean square of 5.44. On their own k-mesh, these sums have 0.32 states per eV and atom at the Fermi level.", "The resistivity times λ is 13.9 × 10⁻¹⁶ Ω m² along a, 14.5 along b and 15.3 along c, with a harmonic mean of 14.6."]}, "run_times": {"this_property": ["r²SCAN single point with band energies, 3 runs (5 atoms, 480 k-points): from 18 s (bands at 143 k-points) to 24 s (bands at 320 k-points) on 4 vCPUs (AMD EPYC), summing to 62 s.", "BoltzTraP2, band interpolation and Boltzmann transport, 2 runs (5 atoms, 3 bands): 10 s (331 irreducible k-points) and 12 s (143 irreducible k-points) on 4 vCPUs (AMD EPYC).", "Together these used 5.6 vCPU-minutes."]}}